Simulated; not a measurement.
{"material": "amorphous SiO₂/largely crystalline HfO₂ with an oxide layer of 75% Mo and 25% Ti", "family": "dipole layers between amorphous silica and largely crystalline hafnia", "design": {"dopant": "Mo", "codopant": "Ti", "share": 25}, "added_cations_1e14_per_cm2": {"Mo": 5.44, "Ti": 1.81}, "method": "Learned potentials made this structure. NEP89 quenched the two films, and PET-MAD relaxed them, and then, with every mass set to 25 u, melted the middle of the stack at 5000 K, held it at 3200 K for 4.5 ps, cooled it to 1400 K in 9 ps and then to 100 K, and relaxed it. r²SCAN at 500 eV (PAW, Γ point, dipole correction) then relaxed it for up to 12 steps, towards 0.12 eV/Å. Atoms tagged 0 stayed where the potentials put them, and those tagged 2 moved as one body. The undoped stacks' and crystalline oxides' values were calculated beforehand in the DFT code, with the same PAW files. A threshold shift is the vacuum step of a blank, which is the same stack with a layer of HfO₂, less this stack's.", "check_against_measurements": "This method missed its check: for six elements, differences between mean shifts were 0.32 V off, where 0.25 was allowed and predicting no change gives 0.44. That supports a large change's direction, and not its size. The other quantities are unchecked. No measured shift was compared for Mo. Measured with Ti alone, in other stacks: about +0.25 V for 1 nm of its oxide (Maeng et al., Applied Physics Letters 96, 082905, 2010).", "limits": "There is no silicon channel, gate metal or fixed charge, and the layer was put at the interface by hand. The potentials have no explicit long-range electrostatics. PET-MAD's energies favour large dipoles more than r²SCAN's do, so it probably exaggerates differences between layers. The slab's free faces can set its gap. The melt's height is fixed by an assumed volume for each oxide, which the added thickness mostly repeats.", "note": "This is one small glass. Its step scatters from glass to glass by 0.6 to 1.2 V, depending on the layer, so only the mean of many is a prediction. A state's shares are as the DFT code divides it among the atoms, and another division would give other shares.", "zero_of_the_shifts": "The blank only adds HfO₂ to HfO₂, which should shift nothing, yet its vacuum step lies 0.26 ± 0.05 V from that of the stack with no layer, for an unknown cause. So the zero of these shifts is unsure by about that much, and those from the blank were mostly more negative than the measured ones.", "threshold_shift_of_all_cells_V": {"mean": -0.298, "standard_error": 0.073, "cells": 119, "mean_from_the_stack_with_no_layer": -0.015}, "r2SCAN": {"vacuum_step_hafnia_less_silica_eV": -0.986, "slab_gap_eV": 2.036, "highest_filled_state_shares": {"O": 0.95, "Si": 0.0, "Hf": 0.05, "Mo": 0.0, "Ti": 0.0}, "lowest_empty_state_shares": {"O": 0.35, "Si": 0.02, "Hf": 0.02, "Mo": 0.6, "Ti": 0.01}, "threshold_shift_V": -0.117, "largest_force_left_eV_per_angstrom": 0.084, "dopants": {"Mo": {"effective_coordination_number": 4.37, "oxygen_bond_angstrom": 1.825, "share_of_its_oxygens_on_Si": 0.24, "share_of_its_oxygens_on_Hf": 0.55}, "Ti": {"effective_coordination_number": 4.95, "oxygen_bond_angstrom": 1.897, "share_of_its_oxygens_on_Si": 0.27, "share_of_its_oxygens_on_Hf": 0.64}}, "Si_O_Si_bridges": 42, "oxygens_on_one_Si": 12, "O_O_bonds": 0}, "structure_from_the_learned_potentials": {"cell_angstrom": [10.5, 10.5, 30.0], "elements": "O Si O Si O O Si Si O Si O Si O O O O Si O O O O Si Si O O O Si O O O O O Si O O O O Si O O O O Si O O Si Si Si O O O Si O O Si O O O O O O Si Si O O O O O Si Si Si Si O O O O O Hf O Hf O Hf O O O O Hf O O O Hf O O O Hf Hf O O O O O Hf O O O Hf O O O O O Hf Hf Hf Hf Hf Hf O O Hf O O O O Hf Hf O Hf O O Hf O Hf O O O O Hf Hf Hf O O O O Mo Mo O Ti Mo O O O O O O O O Mo O O Ti O Mo O O O O O O O O O Mo O", "tags": "110001111000001110101000011001101010100010010100000011001001111111111100121211121111221212211211111221221222122112122122212212122222111122121211111111111111111111111111111111", "positions_angstrom": [[1.592, 0.189, 9.68], [7.168, 2.223, 11.137], [5.775, 4.204, 5.382], [0.482, 7.724, 6.025], [7.397, 4.171, 7.391], [2.548, 3.515, 9.706], [5.474, 10.442, 10.651], [4.032, 8.184, 11.533], [7.012, 3.534, 12.053], [7.151, 4.893, 5.945], [1.87, 5.605, 8.26], [2.647, 4.184, 8.27], [4.549, 8.046, 6.283], [10.038, 4.964, 7.256], [7.186, 2.574, 9.531], [6.588, 5.538, 10.662], [6.175, 6.747, 9.714], [0.224, 9.252, 5.48], [7.527, 7.651, 9.54], [6.677, 8.81, 7.396], [5.843, 1.321, 11.362], [1.114, 0.074, 5.933], [10.056, 5.0, 5.625], [2.691, 8.866, 8.186], [0.391, 0.531, 7.301], [2.312, 4.623, 12.048], [3.131, 3.533, 11.176], [0.072, 7.45, 7.6], [1.223, 1.496, 5.152], [10.238, 6.273, 9.819], [0.584, 0.489, 12.022], [8.544, 4.627, 5.121], [2.832, 9.715, 9.529], [0.797, 4.043, 5.145], [2.894, 5.82, 14.64], [3.434, 2.932, 5.436], [6.794, 10.078, 9.769], [5.918, 7.465, 6.914], [4.088, 4.281, 7.535], [10.306, 6.548, 5.143], [8.446, 5.464, 13.963], [8.363, 1.619, 7.486], [0.286, 5.98, 8.281], [8.714, 7.213, 11.989], [2.669, 10.062, 5.986], [8.174, 6.994, 13.519], [9.507, 0.617, 8.109], [7.537, 9.067, 8.741], [5.611, 6.534, 8.206], [2.092, 7.518, 5.973], [8.942, 9.605, 8.213], [4.738, 3.371, 6.339], [8.39, 1.495, 11.98], [9.75, 0.953, 9.687], [7.131, 2.637, 7.876], [1.788, 3.089, 7.398], [2.39, 2.811, 14.307], [5.706, 2.26, 7.109], [6.842, 6.506, 5.977], [5.671, 7.623, 17.608], [4.239, 0.018, 9.594], [9.053, 1.706, 13.447], [5.875, 4.643, 11.821], [4.883, 7.372, 10.443], [4.661, 3.898, 11.042], [2.708, 8.706, 10.792], [5.017, 9.444, 11.863], [10.41, 3.016, 16.093], [0.239, 10.469, 10.548], [10.075, 7.357, 11.078], [1.808, 2.898, 5.761], [3.081, 8.616, 6.62], [9.607, 0.282, 17.003], [2.124, 8.975, 24.875], [0.222, 8.563, 20.068], [5.624, 8.973, 24.871], [8.391, 7.8, 19.546], [0.497, 6.718, 20.794], [0.046, 2.378, 13.456], [3.875, 2.576, 24.438], [0.48, 5.01, 14.221], [4.026, 6.647, 20.783], [9.074, 5.241, 16.445], [5.591, 3.561, 17.908], [3.877, 4.045, 23.047], [7.377, 4.044, 23.056], [5.633, 9.231, 18.691], [2.133, 6.532, 24.82], [5.636, 7.84, 20.336], [0.374, 4.048, 23.059], [7.374, 2.571, 24.442], [3.543, 7.302, 12.785], [5.662, 0.194, 21.325], [9.124, 6.531, 24.827], [0.716, 1.598, 17.464], [2.124, 4.17, 19.271], [2.214, 0.109, 21.161], [3.232, 1.757, 18.342], [2.219, 8.634, 17.74], [2.128, 3.724, 24.867], [7.378, 1.319, 22.856], [9.131, 6.419, 18.08], [3.883, 6.574, 22.861], [0.367, 1.322, 22.861], [2.418, 7.868, 20.688], [5.627, 5.163, 23.344], [0.372, 9.294, 23.062], [7.377, 6.572, 22.865], [3.174, 3.036, 20.477], [3.873, 9.293, 23.055], [9.122, 3.723, 24.875], [7.319, 6.513, 20.735], [9.378, 9.61, 18.966], [3.876, 7.825, 24.448], [3.395, 4.089, 15.575], [0.374, 7.827, 24.455], [9.124, 5.164, 23.351], [2.065, 5.39, 21.087], [5.626, 1.28, 24.807], [7.375, 7.824, 24.452], [3.873, 1.319, 22.856], [9.164, 5.759, 21.212], [7.377, 9.291, 23.057], [5.626, 6.529, 24.821], [5.508, 5.601, 17.895], [0.373, 2.576, 24.445], [0.326, 5.842, 18.961], [5.626, 10.407, 23.338], [0.377, 6.574, 22.87], [9.122, 8.975, 24.879], [2.123, 10.411, 23.344], [5.622, 3.722, 24.868], [4.836, 6.821, 14.394], [9.058, 8.019, 14.493], [0.668, 2.926, 18.885], [8.847, 0.095, 20.975], [2.123, 1.284, 24.812], [9.123, 10.411, 23.345], [3.872, 1.225, 20.634], [2.128, 5.164, 23.345], [5.657, 5.409, 21.236], [9.121, 1.281, 24.818], [5.016, 5.439, 15.949], [2.402, 0.126, 13.889], [9.582, 4.225, 15.005], [1.776, 1.527, 13.173], [5.61, 1.546, 19.45], [1.852, 5.966, 13.106], [4.828, 1.901, 17.593], [9.122, 0.297, 14.283], [7.4, 10.3, 19.042], [3.858, 5.672, 19.033], [0.696, 0.14, 18.902], [10.213, 8.916, 10.601], [7.391, 9.499, 15.939], [8.373, 2.887, 14.384], [2.516, 4.129, 17.243], [7.274, 1.034, 20.637], [9.412, 8.262, 17.277], [6.641, 7.447, 13.815], [1.998, 9.45, 19.745], [0.759, 7.023, 12.156], [9.022, 9.483, 15.626], [5.369, 0.218, 17.226], [3.849, 9.863, 19.404], [5.292, 5.254, 13.168], [2.117, 0.544, 16.394], [7.757, 2.627, 20.452], [7.361, 5.61, 18.807], [2.883, 2.032, 11.784], [0.836, 8.798, 15.357], [3.779, 8.457, 15.342], [2.332, 9.257, 16.094], [4.535, 2.408, 15.882]]}, "structure_after_r2SCAN": {"cell_angstrom": [10.5, 10.5, 30.0], "elements": "O Si O Si O O Si Si O Si O Si O O O O Si O O O O Si Si O O O Si O O O O O Si O O O O Si O O O O Si O O Si Si Si O O O Si O O Si O O O O O O Si Si O O O O O Si Si Si Si O O O O O Hf O Hf O Hf O O O O Hf O O O Hf O O O Hf Hf O O O O O Hf O O O Hf O O O O O Hf Hf Hf Hf Hf Hf O O Hf O O O O Hf Hf O Hf O O Hf O Hf O O O O Hf Hf Hf O O O O Mo Mo O Ti Mo O O O O O O O O Mo O O Ti O Mo O O O O O O O O O Mo O", "tags": "110001111000001110101000011001101010100010010100000011001001111111111100121211121111221212211211111221221222122112122122212212122222111122121211111111111111111111111111111111", "positions_angstrom": [[1.675, 0.205, 9.68], [7.266, 2.189, 11.147], [5.775, 4.204, 5.382], [0.482, 7.724, 6.025], [7.397, 4.171, 7.391], [2.585, 3.556, 9.722], [5.539, 10.451, 10.658], [4.126, 8.155, 11.532], [7.136, 3.516, 12.041], [7.151, 4.893, 5.945], [1.87, 5.605, 8.26], [2.647, 4.184, 8.27], [4.549, 8.046, 6.283], [10.038, 4.964, 7.256], [7.219, 2.548, 9.534], [6.737, 5.466, 10.547], [6.235, 6.708, 9.694], [0.224, 9.252, 5.48], [7.545, 7.659, 9.537], [6.677, 8.81, 7.396], [5.928, 1.306, 11.403], [1.114, 0.074, 5.933], [10.056, 5.0, 5.625], [2.691, 8.866, 8.186], [0.391, 0.531, 7.301], [2.554, 4.631, 12.097], [3.268, 3.548, 11.146], [0.072, 7.45, 7.6], [1.223, 1.496, 5.152], [10.276, 6.258, 9.819], [0.674, 0.505, 12.0], [8.544, 4.627, 5.121], [2.897, 9.711, 9.525], [0.797, 4.043, 5.145], [3.132, 5.83, 14.672], [3.434, 2.932, 5.436], [6.845, 10.106, 9.761], [5.918, 7.465, 6.914], [4.088, 4.281, 7.535], [10.306, 6.548, 5.143], [8.711, 5.387, 13.897], [8.363, 1.619, 7.486], [0.286, 5.98, 8.281], [8.86, 7.199, 11.975], [2.669, 10.062, 5.986], [8.439, 6.941, 13.532], [9.507, 0.617, 8.109], [7.537, 9.067, 8.741], [5.611, 6.534, 8.206], [2.092, 7.518, 5.973], [8.942, 9.605, 8.213], [4.738, 3.371, 6.339], [8.489, 1.455, 11.996], [9.801, 0.934, 9.684], [7.131, 2.637, 7.876], [1.788, 3.089, 7.398], [2.577, 2.756, 14.26], [5.706, 2.26, 7.109], [6.842, 6.506, 5.977], [6.165, 7.554, 17.405], [4.305, 0.015, 9.597], [9.232, 1.676, 13.428], [6.019, 4.624, 11.735], [4.959, 7.25, 10.51], [4.807, 3.854, 10.967], [2.815, 8.686, 10.777], [5.126, 9.404, 11.834], [10.696, 2.961, 16.035], [0.317, 10.466, 10.53], [10.216, 7.339, 11.077], [1.808, 2.898, 5.761], [3.081, 8.616, 6.62], [10.045, 0.232, 16.942], [2.732, 8.891, 24.714], [0.826, 8.517, 19.968], [6.232, 8.889, 24.71], [8.998, 7.731, 19.448], [1.094, 6.646, 20.63], [0.194, 2.441, 13.382], [4.483, 2.492, 24.276], [0.756, 4.99, 14.197], [4.609, 6.512, 20.612], [9.42, 5.201, 16.355], [6.422, 3.497, 17.618], [4.485, 3.961, 22.885], [7.984, 3.96, 22.894], [6.193, 9.162, 18.513], [2.741, 6.448, 24.659], [6.187, 7.732, 20.12], [0.982, 3.964, 22.898], [7.981, 2.487, 24.281], [3.666, 7.332, 12.828], [6.254, 0.074, 21.156], [9.731, 6.447, 24.666], [1.105, 1.606, 17.36], [2.682, 4.013, 19.195], [2.848, 0.003, 21.003], [3.975, 1.861, 18.269], [2.652, 8.614, 17.565], [2.736, 3.64, 24.706], [7.986, 1.235, 22.695], [9.694, 6.366, 17.964], [4.49, 6.489, 22.7], [0.974, 1.238, 22.7], [3.048, 7.762, 20.409], [6.235, 5.078, 23.182], [0.98, 9.21, 22.9], [7.985, 6.488, 22.704], [3.687, 2.923, 20.462], [4.48, 9.209, 22.894], [9.73, 3.638, 24.714], [7.907, 6.436, 20.589], [9.936, 9.553, 18.898], [4.483, 7.74, 24.287], [3.681, 4.032, 15.446], [0.982, 7.743, 24.294], [9.732, 5.079, 23.19], [2.659, 5.313, 20.933], [6.233, 1.195, 24.646], [7.982, 7.74, 24.29], [4.481, 1.234, 22.694], [9.759, 5.672, 21.049], [7.984, 9.207, 22.896], [6.233, 6.445, 24.66], [6.076, 5.536, 17.709], [0.98, 2.491, 24.284], [0.898, 5.785, 18.809], [6.233, 10.323, 23.177], [0.984, 6.49, 22.708], [9.73, 8.891, 24.718], [2.73, 10.327, 23.183], [6.229, 3.637, 24.707], [5.084, 6.807, 14.377], [9.423, 7.931, 14.444], [1.167, 2.823, 18.863], [9.422, 0.0, 20.808], [2.73, 1.199, 24.651], [9.73, 10.327, 23.184], [4.495, 1.152, 20.465], [2.735, 5.08, 23.184], [6.258, 5.321, 21.082], [9.728, 1.196, 24.657], [5.32, 5.365, 15.845], [2.599, 0.113, 13.778], [9.851, 4.152, 14.926], [1.924, 1.516, 13.108], [6.27, 1.582, 19.38], [2.063, 5.994, 13.132], [5.5, 1.938, 17.38], [9.42, 0.264, 14.251], [7.943, 10.208, 18.92], [4.471, 5.447, 18.879], [1.246, 0.094, 18.766], [10.345, 8.899, 10.592], [7.836, 9.365, 15.977], [8.562, 2.82, 14.41], [2.846, 3.959, 17.116], [7.844, 0.99, 20.494], [9.954, 8.204, 17.166], [6.924, 7.388, 13.888], [2.558, 9.397, 19.58], [0.925, 6.965, 12.112], [9.45, 9.41, 15.58], [6.029, 0.262, 17.095], [4.422, 9.849, 19.153], [5.442, 5.307, 13.047], [2.584, 0.6, 16.346], [8.451, 2.542, 20.315], [7.911, 5.59, 18.668], [3.012, 2.032, 11.721], [1.206, 8.862, 15.233], [4.17, 8.554, 15.218], [2.714, 9.32, 15.964], [4.942, 2.431, 15.738]]}, "run_times": ["melt and quench of 2 cells with the learned potential PET-MAD, 64 runs (174 atoms): 2,381 to 6,620 s each on 4 vCPUs (AMD EPYC, Intel Xeon).", "r²SCAN relaxation, 127 runs (174 atoms): 99 to 1,526 s each on 16 vCPUs (AMD EPYC, Intel Xeon).", "HSE06 single point, 4 runs (174 atoms): 614 to 946 s each on 16 vCPUs (AMD EPYC, Intel Xeon)."]}